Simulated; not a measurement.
{"formula": "Ba3InSe4Cl", "space_group": "I4/mcm", "property": "large polarons", "method": {"name": "r²SCAN+rVV10, by Fröhlich's model and Feynman's solution of it, from the band masses, the Born charges and the vibrations at Γ, with the response to a field in r²SCAN", "program": "dft", "known_error": "In our tests on six simple semiconductors and halides, the electrons' coupling lay within 20% of the value that follows from measurements in five (listed by Devreese, arXiv:cond-mat/0004497) and was half of it in CuCl (whose measured phonon we took from memory), and holes, edges of d or f bands and compounds of Pb, Bi or Po weren't tested."}, "notes": ["Spin–orbit coupling is left out. Where an edge is made of the levels of In or Se, other than s levels, it can change that carrier's mass severalfold, and the other values change with the mass.", "Masses are in electron masses, at the polar phonons' energy from each band edge, and α is the Fröhlich coupling. The model leaves out short-range forces, which can trap a carrier whatever its α.", "Here k is in the reciprocal vectors of the cell that is given.", "The remaining notes are on the crystal's structure and ground state.", "The gap in r²SCAN+rVV10 is typically 20 to 30% too narrow, by our tests."], "caution": "Some of these results are doubtful; see the notes after them.", "values": {"electron_frohlich_coupling": null, "electron_polaron_binding_meV": null, "electron_polaron_mass_m_e": null, "hole_frohlich_coupling": null, "hole_polaron_binding_meV": null, "hole_polaron_mass_m_e": null, "mean_longitudinal_polar_phonon_meV": null}, "structure": {"cell": {"a": 8.527, "c": 15.142}, "sites": [["Ba", "4a", 0, 0, 0.25], ["Ba", "8h", 0.1527, 0.6527, 0], ["In", "4b", 0, 0.5, 0.25], ["Se", "16l", 0.1627, 0.6627, 0.3575], ["Cl", "4c", 0, 0, 0]], "relaxed_in": "r²SCAN+rVV10", "starting_structure": "a measured one from the Crystallography Open Database"}, "ground_state": {"method": "r²SCAN+rVV10", "program": "dft", "energy_above_hull_meV_per_atom": 0, "magnetic_order": "none"}, "notes_on_the_results": {"notes": ["A polar vibration is so soft that the coupling depends on small errors in the forces. The lowest polar one lies at 19 cm⁻¹, and its kinetic energy is 66% Ba and 28% Cl. Adding (2.5 meV)² to the square of each vibration's energy changes the coupling by more than our limit of 8%.", "ε∞ is 5.20 and ε₀ is too large to be sure of, and 1/ε∞ − 1/ε₀, as a mean over directions, is 0.148. The longitudinal polar modes that screen most lie between 4 and 32 meV. One mean stands for them only roughly. Of all this, only ε∞ counts as a value.", "Electrons, at the zone-boundary point k = (0, 0, 1): the conductivity mass is 0.49, and α uses ⟨√m⟩² = 0.49. Summed over the polar modes, α is 3.37, and with a mean phonon of 14 meV the length √(ħ/2mω) is 23.3 Å. The polaron is bound by 51.1 meV, and its mass is 1.0. None of these numbers for the electrons counts as a value, since they rest on that soft vibration.", "Holes, at Γ: the conductivity mass is 0.55, and α uses ⟨√m⟩² = 0.66. Summed over the polar modes, α is 3.76, and with a mean phonon of 15 meV the length √(ħ/2mω) is 19.6 Å. The polaron is bound by 59.5 meV, and its mass is 2.5. With the band's anisotropy, the coupling is taken to add to the polaron's mass as α = 5.30 would in a round band. By direction and band, the masses run from about 0.23 to 1.4 or more, so one mass stands for them only roughly. Another valley at the zone-boundary point k = (0, 0, 1), 0.05 eV further from the gap, is left out. None of these numbers for the holes counts as a value, since they rest on that soft vibration.", "The lowest vibration at Γ, at 19 cm⁻¹, is too near zero to tell whether the crystal would distort."]}, "run_times": {"this_property": ["r²SCAN+rVV10 finite-difference Γ-point phonons with their ground state (18 atoms, 32 k-points): 1.8 min on 16 vCPUs (AMD EPYC).", "r²SCAN DFPT permittivity and Born charges with their ground state (18 atoms, 32 k-points, further k-points of its own for the field's response): 30 s on 16 vCPUs (AMD EPYC).", "r²SCAN+rVV10 single point with band energies, 2 runs (18 atoms, 16 k-points, bands at 49 k-points): 16 to 17 s each on 16 vCPUs (AMD EPYC).", "r²SCAN+rVV10 single point with band energies, 3 runs (18 atoms, 16 k-points): from 12 s (bands at 1 k-point) to 28 s (bands at 9 k-points) on 4 vCPUs (AMD EPYC), summing to 62 s.", "Together these used 49 vCPU-minutes."]}}